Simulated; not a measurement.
{"molecule": "Ni(CO)2", "what": "How dicarbonylnickel ionises, takes up an electron and breaks into ions, in the gas", "formula": "C2NiO2", "ligands": {"CO": "carbonyl"}, "about": "Each species is calculated as one molecule in vacuum, in its lowest form found. Molecules are chosen to fill series, and some have never been made.", "series": ["The ions of M(CO)2, in the gas", "The ions of Ni(CO)L (L neutral), in the gas", "The ions of Ni(CO)ₙ, in the gas", "The ions of Ni(CO)₂₋ₙ(PF3)ₙ, in the gas", "Ions by the loss of CO from M(CO)2, in the gas", "Ions by the loss of CO from Ni(CO)L (L neutral), in the gas", "Ions by the loss of L from Ni(CO)L (L neutral), in the gas", "Ions by the loss of CO from Ni(CO)ₙ, in the gas"], "method": {"program": "PySCF 2.15.1, with density fitting. Our own code converges most of its orbitals, by direct minimisation, moves the atoms, and does some of its sums in a faster order.", "structures": "Relaxed in ωB97X-D3(BJ) and def2-TZVP (def2-SVP on C and H past 12 atoms), with core potentials beyond Kr, and with diffuse s and p functions for an anion. Differences of its forces gave the harmonic vibrations. Hirshfeld's charges and spins rest on spherical, spin-restricted Hartree–Fock atoms in their ground configurations, with fractional fillings.", "search": "A neutral's shapes, conformers and spins were searched with the learned potential OrbMol-v2, and then with DFT. Each ion was relaxed in its likely spins, first in def2-SVP, from the neutral's structure, from forms that the potential proposed and, with up to 8 atoms, from stretched and bent ones. It's the lowest form that any start reached, even if its bonds changed. Other isomers weren't searched for, and may lie lower.", "energies": "Differences of single points on those structures, with all electrons and scalar relativity (X2C), in x2c-TZVPPall with diffuse s, p and d functions (on H, x2c-TZVPall with a diffuse s). Each electronic state is the lowest found in ωB97X-D3(BJ), and the other methods start from it. Open shells are unrestricted, and so is a singlet where that was found to lower it. The main method is ωB97M-V, whose VV10 term is added after convergence, and B2GP-PLYP is a double hybrid. Each species has the spin that is lowest in ωB97M-V, unless all three other functionals put another lower. PBE0, and r²SCAN more so, tend to spread a hole or an extra electron too widely, which makes such ions too stable. An anion counts only if it holds its electron, in ωB97M-V and at its own structure, since the energy of one that doesn't depends on the basis.", "CCSD(T)": "On BHandHLYP's determinant of the same state, in x2c-QZVPPall with diffuse s to f functions (on H, x2c-TZVPPall with diffuse s and p). The empty orbitals are cut to the natural ones with fillings over about 10⁻⁴, and MP2 adds the rest. The valence is correlated, with the outer core of groups 1 to 12 and the filled d shell of groups 13 and 14. It isn't extrapolated to a complete basis.", "shared_terms": "Every method's value includes the same spin–orbit shift, from two-component X2C with Boettger's screening, in a split-valence basis, with 30% exact and 70% non-collinear Slater exchange, whose spin part is scaled where a transition metal's spin would otherwise change. In tests that scaling itself lowered a state by up to 0.14 eV (2% of an ionisation energy), and which states had it isn't recorded. The shift can also miss much of a degenerate level's lowering, which matters most in small radicals of heavy metals. Adiabatic values and thresholds are for 0 K, with the same unscaled zero-point energies. Vertical ones have none. An affinity is positive where the anion lies below the neutral.", "neutrals_whose_search_was_refined_in_PBE0-D3(BJ)_in_dft": ["Ni(CO)2", "Ni(CO)", "CO"]}, "checks_against_measurements": ["On 24 measured vertical ionisation energies of transition metals' compounds (d⁰ and d¹⁰ halides and oxides, metallocenes and two carbonyls), ωB97M-V is off by a mean of 0.22 eV (2.3%), which passes the limit of 5% that was set beforehand, as do its trends. It had no case like this one, so this counts as unchecked.", "On 23 measured adiabatic ionisation energies of transition metals' compounds (small oxides, carbonyls, Cp compounds and three monofluorides), ωB97M-V is off by a mean of 0.22 eV (2.9%), which passes the limit of 5% that was set beforehand, as do its trends. Its mean signed error is -1.8%, and its largest is 0.68 eV. Its differences between related molecules are 16% off, and 37 of the 38 that are clearly not zero have the right sign. The other methods' mean errors are PBE0-D3(BJ) 2.4% on 23, r²SCAN-D4 2.7% on 23, B2GP-PLYP-D3(BJ) 7.1% on 23, CCSD(T) 1.7% on 14.", "On 36 measured adiabatic electron affinities of transition metals' compounds (mostly oxides and carbonyls, with only two halides), ωB97M-V is off by a mean of 0.20 eV (9.8%), which passes the limit of 12% that was set beforehand, as do its trends. Its mean signed error is -5.6%, and its largest is 0.82 eV. Its differences between related molecules are 32% off, and 71 of the 72 that are clearly not zero have the right sign. The other methods' mean errors are PBE0-D3(BJ) 9.5% on 36, r²SCAN-D4 10.7% on 36, B2GP-PLYP-D3(BJ) 18.5% on 36, CCSD(T) 4.9% on 30.", "On 14 measured vertical detachment energies (two thirds of them of metal halides' closed-shell anions), ωB97M-V is off by a mean of 0.13 eV (2.7%), but that is too few to judge. It gave no value for 1 more. Its mean signed error is -2.0%, and its largest is 0.22 eV. Its differences between related molecules are 17% off, and 5 of the 5 that are clearly not zero have the right sign. The other methods' mean errors are PBE0-D3(BJ) 11.1% on 14, r²SCAN-D4 15.0% on 14, B2GP-PLYP-D3(BJ) 5.4% on 14, CCSD(T) 1.2% on 14.", "On 16 measured thresholds of dissociative ionisation (of halomethanes, three hydrides and three carbonyls), ωB97M-V is off by a mean of 0.25 eV (2.1%), which passes the limit of 3% that was set beforehand, as do its trends. It had no case like this one, so this counts as unchecked.", "Vertical affinities and the other thresholds have no check of their own."], "check_of_the_search": "120 of these molecules, of up to 25 atoms, were drawn at random and calculated again from other starts, with twice the search. Of 63 main-group ones, 59 kept their ionisation energies and adiabatic affinity within 0.05 eV (about 0.5% of an ionisation energy), and in 1 a value changed by over 0.2 eV or only one search found the ion. Of 57 with a transition metal, 54 kept their ionisation energies and adiabatic affinity within 0.05 eV (about 0.5% of an ionisation energy), and in none a value changed by over 0.2 eV or only one search found the ion.", "check_in_a_second_code": "Psi4 1.11 repeated ωB97M-V's single points for 56 small molecules drawn at random, from its own first guess and with no search for the electronic state. Of 99 adiabatic ionisation energies and affinities, 88 agree within 0.02 eV (about 0.2% of an ionisation energy, or 1% of an affinity), and 9 differ by over 0.1 eV. In 8 of those Psi4's total energies are the higher, as they would be if it stopped in a higher state. The median difference is 0.3 meV. ", "doubts": ["Some of these results are doubtful; see the notes after them."], "ionisation": {"vertical_ionisation_energy": {"eV": {"ωB97M-V": 7.71, "PBE0-D3(BJ)": 7.87, "r²SCAN-D4": 8.44, "B2GP-PLYP-D3(BJ)": 9.28, "CCSD(T)": 8.23}, "agreement": "They agree on its sign, and span 1.57 eV (20% of ωB97M-V's).", "of_which_eV": {"spin–orbit": -0.01}}, "adiabatic_ionisation_energy": {"eV": {"ωB97M-V": 7.22, "PBE0-D3(BJ)": 7.5, "r²SCAN-D4": 8.31, "B2GP-PLYP-D3(BJ)": 8.99, "CCSD(T)": 7.87}, "agreement": "They agree on its sign, and span 1.77 eV (25% of ωB97M-V's).", "of_which_eV": {"zero-point": 0.01, "spin–orbit": -0.01}}, "the_ion's_relaxation_from_the_neutral's_structure_in_ωB97M-V_eV": -0.5, "the_orbital_that_is_emptied_in_ωB97M-V": {"percent_on": {"Ni 3d": 94, "Ni 4s": 4}, "rms_radius_Å": 0.8, "without_that_electron_it_is_a": "doublet"}}, "attachment": {"vertical_electron_affinity": {"eV": {"ωB97M-V": 0.27, "PBE0-D3(BJ)": 0.47, "r²SCAN-D4": 0.64, "B2GP-PLYP-D3(BJ)": -1.47, "CCSD(T)": 0.22}, "agreement": "They disagree on its sign, and span 2.11 eV (781% of ωB97M-V's).", "of_which_eV": {"spin–orbit": 0.0}}, "adiabatic_electron_affinity": {"eV": {"ωB97M-V": 0.46, "PBE0-D3(BJ)": 0.67, "r²SCAN-D4": 0.78, "B2GP-PLYP-D3(BJ)": -1.3, "CCSD(T)": 0.38}, "agreement": "They disagree on its sign, and span 2.08 eV (452% of ωB97M-V's).", "of_which_eV": {"zero-point": 0.02, "spin–orbit": 0.0}}, "anion's_vertical_detachment_energy": {"eV": {"ωB97M-V": 0.64, "PBE0-D3(BJ)": 0.83, "r²SCAN-D4": 0.96, "B2GP-PLYP-D3(BJ)": -1.1, "CCSD(T)": 0.47}, "agreement": "They disagree on its sign, and span 2.06 eV (322% of ωB97M-V's).", "of_which_eV": {"spin–orbit": 0.0}}, "the_ion's_relaxation_from_the_neutral's_structure_in_ωB97M-V_eV": -0.17, "the_extra_electron's_orbital_in_the_relaxed_anion_in_ωB97M-V": {"percent_on": {"C 2p": 65, "O 2p": 22, "beyond the free atoms' filled and partly filled shells": 13}, "rms_radius_Å": 2.4, "without_that_electron_it_is_a": "singlet"}}, "breaking": {"a_threshold_is": "The least energy that an electron has to bring, for two parts at rest in their lowest forms. An ion can appear later than that, since no barrier or rate of breaking is calculated, and attachment happens only at the molecule's resonances, which aren't calculated either. A negative threshold means that the step gives out energy. To break a bond into neutrals or an ion pair, an electron usually has to excite the molecule first, which can take several eV more than the energy given. Only the breaks that are listed were calculated, and another, such as one within a ligand or the loss of H2 or HX, may need less.", "breaks": [{"parts": [{"species": "Ni(CO)", "name": "carbonylnickel", "spins": {"Ni(CO)": "singlet", "Ni(CO)⁺": "doublet", "Ni(CO)⁻": "doublet"}, "in_ωB97M-V_eV": {"adiabatic ionisation energy": 7.11, "adiabatic electron affinity": 0.38}}, {"species": "CO", "name": "carbon monoxide", "spins": {"CO": "singlet", "CO⁺": "doublet"}, "in_ωB97M-V_eV": {"adiabatic ionisation energy": 14.21}, "notes": ["No form of CO⁻ was found that holds its electron and lies less than 1 eV above CO, in ωB97X-D3(BJ) and without zero-point energy."]}], "thresholds": [{"bond dissociation energy at 0 K": "Ni(CO)2 → Ni(CO) + CO", "eV": {"ωB97M-V": 1.7, "PBE0-D3(BJ)": 1.95, "r²SCAN-D4": 2.28, "B2GP-PLYP-D3(BJ)": 2.08, "CCSD(T)": 1.84}, "agreement": "They agree on its sign, and span 0.58 eV (34% of ωB97M-V's).", "of_which_eV": {"zero-point": -0.07, "spin–orbit": 0.0}}, {"dissociative ionisation": "e⁻ + Ni(CO)2 → Ni(CO)⁺ + CO + 2 e⁻", "eV": {"ωB97M-V": 8.81, "PBE0-D3(BJ)": 9.27, "r²SCAN-D4": 10.33, "B2GP-PLYP-D3(BJ)": 10.74, "CCSD(T)": 9.64}, "agreement": "They agree on its sign, and span 1.93 eV (22% of ωB97M-V's).", "of_which_eV": {"zero-point": -0.08, "spin–orbit": -0.01}, "dissociation_energy_of_Ni(CO)2⁺_into_these_in_ωB97M-V_eV": 1.59}, {"dissociative ionisation": "e⁻ + Ni(CO)2 → Ni(CO) + CO⁺ + 2 e⁻", "eV": {"ωB97M-V": 15.91, "PBE0-D3(BJ)": 15.93, "r²SCAN-D4": 16.12, "B2GP-PLYP-D3(BJ)": 16.1, "CCSD(T)": 15.84}, "agreement": "They agree on its sign, and span 0.28 eV (2% of ωB97M-V's).", "of_which_eV": {"zero-point": -0.06, "spin–orbit": 0.0}, "dissociation_energy_of_Ni(CO)2⁺_into_these_in_ωB97M-V_eV": 8.69}, {"dissociative attachment": "e⁻ + Ni(CO)2 → Ni(CO)⁻ + CO", "eV": {"ωB97M-V": 1.32, "PBE0-D3(BJ)": 1.33, "r²SCAN-D4": 1.43, "B2GP-PLYP-D3(BJ)": 1.38, "CCSD(T)": 1.14}, "agreement": "They agree on its sign, and span 0.29 eV (22% of ωB97M-V's).", "of_which_eV": {"zero-point": -0.08, "spin–orbit": 0.0}, "dissociation_energy_of_Ni(CO)2⁻_into_these_in_ωB97M-V_eV": 1.78}, {"ion pair": "e⁻ + Ni(CO)2 → Ni(CO)⁻ + CO⁺ + e⁻", "eV": {"ωB97M-V": 15.53, "PBE0-D3(BJ)": 15.3, "r²SCAN-D4": 15.27, "B2GP-PLYP-D3(BJ)": 15.41, "CCSD(T)": 15.14}, "agreement": "They agree on its sign, and span 0.39 eV (3% of ωB97M-V's).", "of_which_eV": {"zero-point": -0.08, "spin–orbit": 0.0}}]}], "notes": ["In ωB97M-V the lowest dissociative ionisation here is e⁻ + Ni(CO)2 → Ni(CO)⁺ + CO + 2 e⁻, at 8.81 eV. It's the lowest in the other methods too."]}, "structures": [{"species": "Ni(CO)2", "spin": "singlet", "in_ωB97X-D3(BJ)": {"parts": [{"part": "Ni", "count": 1, "Hirshfeld_charge_e": 0.01}, {"part": "CO", "count": 2, "distances_Å": {"Ni–C": 1.774}, "Hirshfeld_charge_e": -0.01}], "angles_degrees": {"C–Ni–C": [145]}, "zero_point_energy_eV": 0.419, "harmonic_wavenumbers_cm⁻¹": "55 306 316 377 435 461 490 2117 2206", "atoms_Å": "Ni 0.000 0.000 0.000; C -1.635 -0.089 0.683; O -2.696 -0.263 1.053; C 1.201 -0.815 -1.021; O 1.875 -1.435 -1.694"}}, {"species": "Ni(CO)2⁺", "spin": "doublet", "⟨S²⟩_in_ωB97M-V": 0.75, "starts_relaxed": {"by the learned potential": 18, "by DFT": 6}, "in_ωB97X-D3(BJ)": {"parts": [{"part": "Ni", "count": 1, "Hirshfeld_charge_e": 0.45, "Hirshfeld_spin": 0.98}, {"part": "CO", "count": 2, "distances_Å": {"Ni–C": 1.942}, "Hirshfeld_charge_e": 0.28, "Hirshfeld_spin": 0.01}], "angles_degrees": {"C–Ni–C": [180]}, "zero_point_energy_eV": 0.425, "harmonic_wavenumbers_cm⁻¹": "64 68 290 293 310 368 393 395 2326 2351", "atoms_Å": "Ni 0.000 0.000 0.000; C -1.622 0.405 0.989; O -2.552 0.639 1.557; C 1.621 -0.406 -0.989; O 2.552 -0.640 -1.557"}}, {"species": "Ni(CO)2⁻", "spin": "doublet", "⟨S²⟩_in_ωB97M-V": 0.83, "starts_relaxed": {"by the learned potential": 14, "by DFT": 5}, "in_ωB97X-D3(BJ)": {"parts": [{"part": "Ni", "count": 1, "Hirshfeld_charge_e": -0.3, "Hirshfeld_spin": 0.08}, {"part": "CO", "count": 2, "distances_Å": {"Ni–C": 1.758}, "Hirshfeld_charge_e": -0.35, "Hirshfeld_spin": 0.46}], "angles_degrees": {"C–Ni–C": [180]}, "zero_point_energy_eV": 0.397, "harmonic_wavenumbers_cm⁻¹": "46 54 326 387 409 414 433 453 1908 1969", "atoms_Å": "Ni 0.000 0.000 0.000; C -1.461 0.371 0.905; O -2.433 0.619 1.508; C 1.462 -0.369 -0.903; O 2.436 -0.613 -1.505"}}], "notes_on_the_results": {"doubts": ["ωB97M-V is 0.83 eV from CCSD(T) for e⁻ + Ni(CO)2 → Ni(CO)⁺ + CO + 2 e⁻ (and over 0.35 eV for the vertical ionisation energy, the adiabatic ionisation energy and 1 more threshold), so the main value is unsure.", "CCSD(T) is unsure, since its triples move it by 1.38 eV for e⁻ + Ni(CO)2 → Ni(CO)⁺ + CO + 2 e⁻ (and over 0.6 eV for the vertical ionisation energy and the adiabatic ionisation energy).", "The double hybrid lies 1.76 eV outside the other functionals' range for the adiabatic electron affinity (and over 0.6 eV for the adiabatic ionisation energy, the vertical ionisation energy, the anion's vertical detachment energy and the vertical electron affinity). Either side may be wrong, as where one determinant describes a species badly.", "In the reference determinant of CCSD(T), Ni(CO)2⁻ is a mixture of spins (⟨S²⟩ is 1.10, against 0.75 for a pure doublet), which makes CCSD(T) and B2GP-PLYP-D3(BJ) less sure.", "In the reference determinant of CCSD(T), Ni(CO)2⁻ at the neutral's structure is a mixture of spins (⟨S²⟩ is 0.98, against 0.75 for a pure doublet), which makes CCSD(T) and B2GP-PLYP-D3(BJ) less sure."]}, "run_times": ["ωB97X-D3(BJ) relaxations of a neutral species, with its vibrations, and its single points in four functionals and with spin–orbit coupling, and its ions at that structure, its Hartree–Fock orbitals and its dipole in small fields, in PySCF, 3 runs (2 to 5 atoms): 21 to 325 s each on 4 vCPUs (AMD EPYC).", "CCSD(T) in a quadruple-zeta basis, in PySCF, 6 runs (5 atoms): 167 to 1,021 s each on 16 vCPUs (AMD EPYC).", "search over the ions' shapes, conformers and spins, with the learned potential OrbMol-v2, 2 runs (3 to 5 atoms): 14 to 16 s each on 4 vCPUs (AMD EPYC).", "ωB97X-D3(BJ) relaxations of a cation, with its vibrations, and its single points in four functionals and with spin–orbit coupling, in PySCF, 3 runs (2 to 5 atoms): 26 to 322 s each on 4 vCPUs (AMD EPYC).", "ωB97X-D3(BJ) relaxations of an anion, with its vibrations, and its single points in four functionals and with spin–orbit coupling, in PySCF, 2 runs (3 to 5 atoms): 317 to 874 s each on 4 vCPUs (AMD EPYC).", "CCSD(T) in a quadruple-zeta basis, in PySCF, 6 runs (3 atoms): 40 to 307 s each on 8 vCPUs (AMD EPYC, Intel Xeon).", "CCSD(T) in a quadruple-zeta basis, in PySCF, 2 runs (2 atoms): 7 to 11 s each on 4 vCPUs (AMD EPYC).", "ωB97X-D3(BJ) relaxations of an anion, in PySCF (2 atoms): 14 s on 4 vCPUs (AMD EPYC)."]}